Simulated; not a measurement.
{"formula": "CuMg14AlO16", "space_group": "Pmmm", "property": "band gap under pressure", "method": {"name": "r²SCAN, from cells of slightly less and more volume with the shape and atoms relaxed, at 0 K", "program": "dft", "known_error": "In our tests of r²SCAN on nine mostly stiff crystals without moments, the gap's dE/d ln V was on average 1.0 eV from the measured one and its dE/dP 7 meV per GPa, though a soft crystal's error per GPa can be many times that."}, "notes": ["The remaining notes are on the crystal's structure and ground state.", "r²SCAN binds monovalent Cu in oxides too weakly against divalent Cu and the metal, by about 0.1 eV for each Cu atom in our test against measurement. So it makes Cu₂O unstable against CuO and Cu, though the real one is stable.", "r²SCAN puts Cu's and Ag's filled d levels too high, so such a compound's gap is typically 0.8 to 1.5 eV too narrow, and can close."], "caution": "The crystal's structure or ground state is in some doubt; see the notes after the results.", "structure": {"cell": {"a": 4.176, "b": 8.404, "c": 8.468}, "sites": [["Cu", "1a", 0, 0, 0], ["Mg", "1e", 0, 0.5, 0], ["Mg", "1g", 0, 0.5, 0.5], ["Mg", "2o", 0.5, 0.2472, 0], ["Mg", "2p", 0.5, 0.2499, 0.5], ["Mg", "2s", 0.5, 0, 0.2447], ["Mg", "2t", 0.5, 0.5, 0.248], ["Mg", "4u", 0, 0.2477, 0.2453], ["Al", "1c", 0, 0, 0.5], ["O", "1b", 0.5, 0, 0], ["O", "1d", 0.5, 0, 0.5], ["O", "1f", 0.5, 0.5, 0], ["O", "1h", 0.5, 0.5, 0.5], ["O", "2m", 0, 0.262, 0], ["O", "2n", 0, 0.237, 0.5], ["O", "2q", 0, 0, 0.2844], ["O", "2r", 0, 0.5, 0.2558], ["O", "4v", 0.5, 0.2486, 0.2507]], "relaxed_in": "r²SCAN", "starting_structure": "a calculated one from the Materials Project"}, "values": {"gap_slope_with_pressure_meV_per_GPa": 27.7, "gap_slope_with_log_volume_eV": -4.64, "least_direct_gap_slope_with_log_volume_eV": null, "hydrostatic_bulk_modulus_GPa": 168}, "ground_state": {"method": "r²SCAN", "program": "dft", "energy_above_hull_meV_per_atom": 55, "band_gap_eV": 1.24, "magnetic_order": "none"}, "notes_on_the_results": {"notes": ["With 2% less and more volume (steps of 0.02 in ln V), and the shape and atoms relaxed, the pressure changes by +3.50 and −3.22 GPa, which is a bulk modulus of 168 GPa. Each 1% of volume changes a by 0.31%, b by 0.34% and c by 0.35%.", "The r²SCAN gap changes by +95 meV when squeezed and by −91 meV when stretched, so dE/d ln V is −4.64 eV and dE/dP is 27.7 meV per GPa.", "The least direct gap is given no slope, since the cell folds the bands of a smaller one.", "The remaining notes are on the crystal's structure and ground state.", "Learned potentials relaxed some other structures of this formula and put them higher, and DFT didn't calculate them, so one may still be lower."]}, "run_times": {"this_property": ["r²SCAN relaxation in a fixed cell, 6 runs (32 atoms, 160 k-points): from 18 s (1 step) to 32 s (4 steps) on 16 vCPUs (AMD EPYC), summing to 2.6 min.", "r²SCAN single point with band energies, 3 runs (32 atoms, 32 k-points, bands at 51 k-points): 12 to 15 s each on 16 vCPUs (AMD EPYC), summing to 41 s.", "Together these used 53 vCPU-minutes."]}}